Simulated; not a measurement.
{"formula": "EuFe4P12", "space_group": "Im-3", "property": "phonon spectrum", "method": {"name": "harmonic phonons by finite displacements in r²SCAN", "program": "The DFT code for the forces and phonopy 4.13 for the interpolation, with our own scripts for the force constants and sums", "known_error": "In our tests on crystals that r²SCAN makes magnetic metals, the highest optical frequency at Γ, without any longitudinal shift, was typically 4% from the measured one and at worst 19% (12 crystals), but it gave a stable ferromagnet (hcp Co) a large imaginary mode in two programs."}, "notes": ["The force constants are from frozen waves at 3 distinct wavevectors, on a superlattice that is at least 13 Å across.", "The electrons are smeared by 0.15 eV, which weakens any anomaly that comes from the Fermi surface.", "The sums over the modes are given whether or not the crystal survives to each temperature, and leave out anharmonicity, thermal expansion, the electrons' part and the spins' part.", "The forces are those of its calculated ferrimagnetic order at 0 K.", "The k-points can move a metal's low modes far: in our tests a denser mesh raised one by half in one metal, and made a large imaginary one real in another.", "An instability that the Fermi surface causes between the calculated wavevectors could be missed, as could a weak one to a uniform strain.", "The Debye temperature is that of a Debye spectrum with the same mean frequency, and can lie far from the usual one, which rests on the sound waves.", "The dispersion's lines are in the reciprocal axes of the conventional cell, and run from Γ up to the wave that doubles the primitive cell. A point with * is interpolated, which is least sure for the lowest branches, and can make a real mode imaginary.", "The remaining notes are on the crystal's structure and ground state.", "r²SCAN puts Eu's filled 4f levels too high, which narrows the gap of a compound of divalent Eu or closes it, and its volume can be 5% too small.", "r²SCAN can give a metal moments that are too large, or that the real one lacks, and can choose the wrong order."], "values": {"has_imaginary_modes": false, "highest_frequency_cm-1": 423, "optical_frequencies_at_gamma_cm-1": [116, 116, 116, 214, 214, 214, 233, 260, 260, 260, 266, 266, 266, 266, 266, 298, 298, 298, 300, 300, 300, 332, 332, 332, 332, 332, 332, 351, 351, 357, 357, 357, 361, 374, 374, 374, 374, 385, 385, 385, 385, 385, 406, 406, 406, 406, 406, 420], "frequencies_at_zone_boundary_cm-1": {"N": [93, 99, 101, 151, 154, 172, 178, 214, 216, 222, 225, 237, 239, 252, 255, 258, 265, 275, 282, 286, 287, 295, 303, 318, 318, 325, 332, 350, 350, 355, 359, 359, 363, 363, 366, 368, 370, 371, 372, 374, 381, 381, 383, 384, 393, 400, 404, 404, 406, 417, 421], "H": [98, 98, 98, 165, 165, 165, 193, 193, 193, 229, 229, 229, 239, 239, 239, 268, 268, 268, 290, 302, 302, 313, 313, 313, 332, 332, 332, 344, 344, 344, 354, 354, 364, 364, 366, 366, 366, 368, 368, 368, 383, 383, 383, 391, 404, 404, 404, 404, 414, 416, 416]}, "dispersion_cm-1": {"(ζ, 0, 0)": {"ζ = 0": [0, 0, 0, 116, 116, 116, 214, 214, 214, 233, 260, 260, 260, 266, 266, 266, 266, 266, 298, 298, 298, 300, 300, 300, 332, 332, 332, 332, 332, 332, 351, 351, 357, 357, 357, 361, 374, 374, 374, 374, 385, 385, 385, 385, 385, 406, 406, 406, 406, 406, 420], "ζ = 1/2*": [83, 84, 101, 130, 133, 180, 196, 207, 210, 224, 225, 230, 245, 256, 258, 258, 268, 278, 280, 293, 298, 298, 301, 317, 324, 333, 335, 340, 347, 348, 352, 357, 361, 363, 364, 367, 370, 375, 375, 377, 379, 382, 383, 386, 389, 402, 402, 407, 408, 411, 423], "ζ = 1": [98, 98, 98, 165, 165, 165, 193, 193, 193, 229, 229, 229, 239, 239, 239, 268, 268, 268, 290, 302, 302, 313, 313, 313, 332, 332, 332, 344, 344, 344, 354, 354, 364, 364, 366, 366, 366, 368, 368, 368, 383, 383, 383, 391, 404, 404, 404, 404, 414, 416, 416]}, "(ζ, ζ, 0)": {"ζ = 0": [0, 0, 0, 116, 116, 116, 214, 214, 214, 233, 260, 260, 260, 266, 266, 266, 266, 266, 298, 298, 298, 300, 300, 300, 332, 332, 332, 332, 332, 332, 351, 351, 357, 357, 357, 361, 374, 374, 374, 374, 385, 385, 385, 385, 385, 406, 406, 406, 406, 406, 420], "ζ = 1/4*": [67, 73, 91, 121, 123, 142, 206, 209, 219, 221, 238, 243, 249, 256, 257, 273, 275, 283, 285, 289, 292, 295, 299, 311, 321, 326, 331, 340, 348, 350, 354, 356, 356, 360, 365, 365, 370, 374, 374, 376, 382, 383, 384, 384, 389, 402, 405, 405, 407, 409, 422], "ζ = 1/2": [93, 99, 101, 151, 154, 172, 178, 214, 216, 222, 225, 237, 239, 252, 255, 258, 265, 275, 282, 286, 287, 295, 303, 318, 318, 325, 332, 350, 350, 355, 359, 359, 363, 363, 366, 368, 370, 371, 372, 374, 381, 381, 383, 384, 393, 400, 404, 404, 406, 417, 421]}, "(ζ, ζ, ζ)": {"ζ = 0": [0, 0, 0, 116, 116, 116, 214, 214, 214, 233, 260, 260, 260, 266, 266, 266, 266, 266, 298, 298, 298, 300, 300, 300, 332, 332, 332, 332, 332, 332, 351, 351, 357, 357, 357, 361, 374, 374, 374, 374, 385, 385, 385, 385, 385, 406, 406, 406, 406, 406, 420], "ζ = 1/2*": [100, 100, 100, 170, 170, 185, 185, 185, 208, 208, 208, 250, 259, 262, 262, 262, 273, 273, 273, 290, 290, 291, 291, 291, 318, 318, 318, 356, 356, 356, 362, 362, 362, 369, 369, 370, 370, 370, 374, 377, 377, 377, 385, 385, 397, 399, 399, 399, 418, 418, 418], "ζ = 1": [98, 98, 98, 165, 165, 165, 193, 193, 193, 229, 229, 229, 239, 239, 239, 268, 268, 268, 290, 302, 302, 313, 313, 313, 332, 332, 332, 344, 344, 344, 354, 354, 364, 364, 366, 366, 366, 368, 368, 368, 383, 383, 383, 391, 404, 404, 404, 404, 414, 416, 416]}}, "density_of_states": {"bin_width_cm-1": 25, "percent_of_modes": [0, 0, 0, 5, 1, 2, 2, 4, 5, 7, 8, 9, 6, 7, 21, 12, 11]}, "mean_frequency_cm-1": 302, "mean_frequency_by_element_cm-1": {"Eu": 105, "Fe": 293, "P": 322}, "debye_temperature_of_the_mean_frequency_K": 580, "widest_gap_cm-1": 15, "branch_groups": [{"branches": 3, "range_cm-1": [0, 101], "kinetic_energy_percent": {"Eu": 83, "P": 11}}, {"branches": 48, "range_cm-1": [116, 423], "kinetic_energy_percent": {"P": 74, "Fe": 25}}], "zero_point_energy_meV_per_atom": 56.3, "vibrational_free_energy_meV_per_atom": {"50 K": 56, "100 K": 55, "200 K": 47, "298 K": 32, "600 K": -56, "1000 K": -229}, "vibrational_entropy_J_per_K_mol_atoms": {"50 K": 0.6, "100 K": 3.3, "200 K": 11.8, "298 K": 19.3, "600 K": 35.1, "1000 K": 47.5}, "isochoric_heat_capacity_J_per_K_mol_atoms": {"50 K": 1.6, "100 K": 7.3, "200 K": 16.9, "298 K": 20.7, "600 K": 23.8, "1000 K": 24.5}, "isochoric_specific_heat_at_298_K_J_per_g_K": 0.472, "mean_on_site_force_constant_N_per_m": {"Eu": 112, "Fe": 302, "P": 200}, "rms_displacement_along_one_axis_at_298_K_Å": {"Eu": 0.071, "Fe": 0.05, "P": 0.06}, "rms_displacement_along_one_axis_at_0_K_Å": {"Eu": 0.034, "Fe": 0.034, "P": 0.043}}, "structure": {"cell": {"a": 7.79}, "sites": [["Eu", "2a", 0, 0, 0], ["Fe", "8c", 0.25, 0.25, 0.25], ["P", "24g", 0, 0.1496, 0.3527]], "relaxed_in": "r²SCAN", "starting_structure": "a calculated one from the Materials Project"}, "ground_state": {"method": "r²SCAN", "program": "dft", "energy_above_hull_meV_per_atom": 0, "magnetic_order": "ferrimagnetic"}, "notes_on_the_results": {"notes": ["The zone's boundary is listed only where a wave doubles the cell. The softest mode there has 90% of its kinetic energy on Eu, and moves the atoms mostly across the wavevector. Eu moves furthest."]}, "run_times": {"this_property": ["r²SCAN single point, 25 runs (spin-polarised): from 8 s (17 atoms, 8×8×8 k-mesh) to 8.8 min (34 atoms, 256 k-points) on 16 vCPUs, summing to 98 min.", "phonopy, phonon spectrum and thermal properties from given force constants (17 atoms): 2 s on 4 vCPUs (AMD EPYC).", "phonopy, phonon density of states from given force constants (17 atoms): 2 s on 4 vCPUs (AMD EPYC).", "phonopy, phonon dispersion from given force constants (17 atoms): 2 s on 4 vCPUs (AMD EPYC).", "Together these used 26 vCPU-hours."]}}